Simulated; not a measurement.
{"formula": "Y3Au2Zn2Si4", "space_group": "Immm", "property": "relaxed structure and formation energy", "method": {"name": "r²SCAN", "program": "our DFT code", "known_error": "On alloys and other crystals with few anions or none in our tests, it missed measured formation enthalpies by 0.05 eV per atom and volumes by 1.5% on average. Its competing phases and elements may have used any of our builds. Put on one zero, their energies agreed within 0.13 meV per atom in nine of ten, but about one magnetic run in fifty ended in another state."}, "notes": ["A learned potential took the relaxation's first steps, and DFT finished it. No distortion of lower symmetry was looked for, except any that an order of spins or orbitals brings, so the crystal may be unstable against one.", "The values with spin–orbit coupling rest on a further run, with no atom moved. All the others leave it out. In our tests on six compounds, our DFT code and VASP differed by 0.01 eV per atom on average in the coupling's effect on the formation energy.", "The hull is built from a list of measured and predicted phases of these elements, in the same method. Most of those were relaxed by a learned potential and then loosely by DFT, which in a few left the potential's cell as it was.", "In our tests the cohesive energies of 22 transition metals missed by 0.4 eV per atom on average, and a compound carries its elements' errors in proportion.", "The states at the Fermi level are averaged over about 0.1 eV.", "A label such as Y1 counts that element's sites, in the structure's order.", "The formation energy is relative to hcp Y (ferromagnetic in r²SCAN, unlike the real metal; the moments lower that metal by about 40 meV per Y atom), fcc Au, hcp Zn and diamond Si.", "Our list of phases has no other structure of this formula, so none was compared."], "structure": {"cell": {"a": 4.136, "b": 4.142, "c": 24.41}, "sites": [["Y", "2a", 0, 0, 0], ["Y", "4j", 0.5, 0, 0.3557], ["Au", "4i", 0, 0, 0.2516], ["Zn", "4j", 0.5, 0, 0.0939], ["Si", "4i", 0, 0, 0.4523], ["Si", "4j", 0.5, 0, 0.1889]], "relaxed_in": "r²SCAN", "before_relaxation": {"source": "a calculated one from the Open Quantum Materials Database", "space_group": "Immm", "cell": {"a": 4.126, "b": 4.167, "c": 24.614}, "sites": [["Y", "2a", 0, 0, 0], ["Y", "4j", 0.5, 0, 0.3562], ["Au", "4i", 0, 0, 0.2509], ["Zn", "4j", 0.5, 0, 0.0935], ["Si", "4i", 0, 0, 0.4526], ["Si", "4j", 0.5, 0, 0.1884]]}}, "values": {"formation_energy_eV_per_atom": -0.659, "energy_above_hull_meV_per_atom": 70, "cohesive_energy_eV_per_atom": 4.37, "band_gap_eV": 0.0, "states_at_fermi_level_per_eV_per_atom": 0.32, "unenhanced_sommerfeld_coefficient_mJ_per_K2_per_mol_of_atoms": 0.75, "density_g_per_cm3": 7.18, "volume_Å3_per_atom": 19.01, "magnetic_order": "none", "formation_energy_with_spin_orbit_eV_per_atom": -0.67, "band_gap_with_spin_orbit_eV": 0.0, "states_at_fermi_level_with_spin_orbit_per_eV_per_atom": 0.32, "dimensions_of_bonding": 3, "is_polar": false, "nearest_neighbours_Å": {"Zn–Si": 2.32, "Si–Si": 2.33, "Au–Si": 2.53, "Y–Zn": 3.09, "Y–Si": 3.12}, "neighbours": {"Y1": "4 Zn at 3.09 Å and 8 Si at 3.15 Å", "Y2": "6 Si (4 at 3.12 and 2 at 3.14 Å), 4 Zn at 3.17 Å and 4 Au (2 at 3.28 and 2 at 3.34 Å)", "Au": "4 Si (2 at 2.53 and 2 at 2.57 Å), 4 Au at 2.93 Å and 4 Y (2 at 3.28 and 2 at 3.34 Å)", "Zn": "3 Si (1 at 2.32 and 2 at 2.36 Å) and 6 Y (2 at 3.09 and 4 at 3.17 Å)", "Si1": "1 Si at 2.33 Å, 2 Zn at 2.36 Å and 6 Y (2 at 3.14 and 4 at 3.15 Å)", "Si2": "1 Zn at 2.32 Å, 4 Au (2 at 2.53 and 2 at 2.57 Å) and 4 Y at 3.12 Å"}, "lowest_mixture_of_other_formulas": [{"formula": "Y3Au2Si4", "space_group": "C2/m", "share_of_atoms": 0.766, "formation_energy_eV_per_atom": -0.88, "structure_is_from": "OQMD"}, {"formula": "Y2Zn17", "space_group": "R-3m", "share_of_atoms": 0.165, "formation_energy_eV_per_atom": -0.283, "structure_is_from": "the Materials Project"}, {"formula": "AuZn3", "space_group": "Pm-3n", "share_of_atoms": 0.046, "formation_energy_eV_per_atom": -0.18, "structure_is_from": "the Materials Project"}, {"formula": "Si", "share_of_atoms": 0.023}], "energy_above_that_mixture_meV_per_atom": 70}, "notes_on_the_results": {"notes": ["No lower state came from starting with parallel or opposed spins."]}, "run_times": {"relaxation_and_ground_state": ["The learned potential PET-MAD, first guess at the structure, which DFT may not use (11 atoms): 12 s on 4 vCPUs (AMD EPYC).", "Our DFT code, r²SCAN single point, 8 runs (11 atoms): from 11 s (144 k-points, light settings) to 31 s (400 k-points) on 4 vCPUs (Intel Xeon), summing to 2.9 min.", "Our DFT code, r²SCAN single point, 4 runs (22 atoms, spin-polarised, light settings): from 10 s to 35 s (both of those: 100 k-points) on 16 vCPUs, summing to 88 s.", "Our DFT code, r²SCAN relaxation (11 atoms, 200 k-points, 5 steps): 16 s on 16 vCPUs (Intel Xeon).", "Our DFT code, r²SCAN single point with band energies (11 atoms, 200 k-points, bands at 186 k-points): 16 s on 16 vCPUs (Intel Xeon).", "Our DFT code, r²SCAN single point with density of states (11 atoms, 147 k-points, 1,176-point k-mesh for the density of states): 12 s on 16 vCPUs (Intel Xeon).", "Our DFT code, r²SCAN+SOC single point with density of states (11 atoms, 147 k-points, 1,176-point k-mesh for the density of states): 39 s on 16 vCPUs (Intel Xeon).", "Together these used 58 vCPU-minutes."]}}